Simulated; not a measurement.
{"formula": "Ca3Ag2Al7", "space_group": "R-3m", "property": "surface energy and work function", "of": {"face": "(0 0 0 1)", "terminations": ["Al, with Ca at 0.62 Å beneath it as cut", "Ca, with 3 Al at 1.65 Å beneath it as cut"]}, "method": {"name": "r²SCAN on a slab", "program": "dft", "known_error": "In our r²SCAN tests, work functions were 0.2 eV too low on average and up to 0.7 (37 faces of 16 crystals), and five elements' mean surface energies within 21% of measurement; compounds' are untested."}, "notes": ["The surface stress is rough: in our test on one face of a metal, it went from 0.8 to 1.9 N/m with the mesh and the thickness.", "The cut breaks 33.1 Ca–Al (3.29 to 3.30 Å), 11.0 Al–Al (2.80 Å) and 11.0 Ca–Ca (3.46 Å) bonds per nm², for the two new faces together.", "The slab's two sides differ, so its energy and stress are their means, and any pair of numbers is in the order of the terminations.", "The slab is bare and stoichiometric. A learned potential (PET-OMat) chose its cut and starting positions, from which r²SCAN relaxed it, with its middle held. A reconstruction may have been missed, and no other thickness was tried."], "values": {"mean_surface_energy_J_per_m2": 1.07, "work_function_eV": [3.78, 1.66], "mean_tensile_surface_stress_averaged_over_directions_N_per_m": 1.4, "outer_atoms_move_out_from_slab_middle_A": [{"Al": -0.15}, {"Ca": -0.06}]}, "structure": {"cell": {"a": 5.602, "c": 26.724}, "sites": [["Ca", "3a", 0, 0, 0], ["Ca", "6c", 0, 0, 0.1435], ["Ag", "6c", 0, 0, 0.3355], ["Al", "3b", 0, 0, 0.5], ["Al", "18h", 0.1693, 0.8307, 0.4151]], "relaxed_in": "r²SCAN", "starting_structure": "a measured one from the Crystallography Open Database", "slab": {"atoms": 24, "thickness_A": 17.8, "surface_cell": {"a": 5.6, "b": 5.6, "gamma": 120.0}}}, "ground_state": {"method": "r²SCAN", "program": "dft", "energy_above_hull_meV_per_atom": 0, "magnetic_order": "none"}, "notes_on_the_results": {"notes": ["Another cut of this face gives 1.0 J/m²."]}, "run_times": {"this_property": ["The learned potential PET-OMat, first guess at the structure, which DFT may not use (12 atoms): 8 s on 4 vCPUs (Intel Xeon).", "The learned potential PET-OMat, screening and relaxations of candidate slabs, 3 runs (at most 112 atoms): from 65 s (1 face) to 5.3 min (12 faces) on 16 vCPUs (AMD EPYC), summing to 7.8 min.", "r²SCAN relaxation in a fixed cell, 5 runs (cell with vacuum): from 21 s (24 atoms, 49 k-points, 4 steps) to 83 s (36 atoms, 28 k-points, 4 steps) on 16 vCPUs, summing to 4.8 min.", "r²SCAN single point, 10 runs: from 23 s (12 atoms, 800 k-points) to 2.0 min (48 atoms, 60 k-points, cell with vacuum) on 16 vCPUs, summing to 11 min.", "Together these used 6.2 vCPU-hours.", "These runs were for 5 cuts of its faces together."]}}